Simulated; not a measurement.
{"formula": "NiPdAlF6", "space_group": "C2/c", "property": "relaxed structure and formation energy", "method": {"name": "r²SCAN+U (U = 2.4 eV on Ni)", "program": "dft", "known_error": "On oxides and halides with a U in our tests, it missed measured formation enthalpies by 0.03 eV per atom and volumes by 1% on average. Its competing phases and elements may have used any of our builds. Put on one zero, their energies agreed within 0.13 meV per atom in nine of ten, but about one magnetic run in fifty ended in another state."}, "notes": ["A learned potential took the relaxation's first steps, and DFT finished it. No distortion of lower symmetry was looked for, except any that an order of spins or orbitals brings, so the crystal may be unstable against one.", "The hull is built from a list of measured and predicted phases of these elements, in the same method. Most of those were relaxed by a learned potential and then loosely by DFT, which in a few left the potential's cell as it was.", "The energies of the metals with a U, and of O₂, F₂ and Cl₂, each have a shift that is fitted to measured formation enthalpies.", "In our tests on fluorides of Cr and Co, the method favoured the metal's higher valence by about 0.2 eV per metal atom, which bears on the energy above the hull.", "A label such as F1 counts that element's sites, in the structure's order.", "Our list of phases has no other structure of this formula, so none was compared.", "Its gap is called direct or indirect in the zone of the magnetic cell, which is twice as large as the crystal's primitive cell and folds its bands.", "r²SCAN+U can choose the wrong magnetic order, or give one to a crystal that really has none."], "caution": "Some of these results are doubtful; see the notes after them.", "structure": {"cell": {"a": 5.111, "b": 8.846, "c": 10.291, "beta": 95.31}, "sites": [["Ni", "4e", 0, 0.3721, 0.25], ["Pd", "4a", 0, 0, 0], ["Al", "4e", 0, 0.7072, 0.25], ["F", "8f", 0.1493, 0.4464, 0.8495], ["F", "8f", 0.18, 0.1496, 0.8514], ["F", "8f", 0.2273, 0.2197, 0.3465]], "relaxed_in": "r²SCAN+U (U = 2.4 eV on Ni)", "before_relaxation": {"source": "a calculated one from the Alexandria database", "space_group": "P-31c", "cell": {"a": 5.188, "c": 10.222}, "sites": [["Ni", "2c", "1/3", "2/3", 0.25], ["Pd", "2b", 0, 0, 0], ["Al", "2d", "2/3", "1/3", 0.25], ["F", "12i", 0.0283, 0.3856, 0.6496]]}}, "values": {"formation_energy_eV_per_atom": -2.576, "energy_above_hull_meV_per_atom": 158, "band_gap_eV": 1.19, "gap_is_direct": true, "least_direct_gap_eV": 1.19, "density_g_per_cm3": 4.39, "volume_Å3_per_atom": 12.87, "magnetic_order": "antiferromagnetic", "kind_of_order_is_decided_in_this_method": false, "net_moment_μB_per_formula_unit": 0.0, "dimensions_of_bonding": 3, "is_polar": false, "nearest_neighbours_Å": {"Al–F": 1.79, "Ni–F": 1.98, "Pd–F": 2.28}, "neighbours": {"Ni": "6 F (2 at 1.98, 2 at 2.02 and 2 at 2.03 Å) [NiF₆ octahedron, angles 74 to 98°]", "Pd": "6 F (2 at 2.28, 2 at 2.31 and 2 at 2.82 Å) [PdF₄ square; 2 more F at 3.19 Å]", "Al": "6 F (2 at 1.79 and 4 at 1.83 Å) [AlF₆ octahedron, angles 84 to 93°]", "F1": "1 Al at 1.83 Å, 1 Ni at 2.02 Å (Al–F–Ni 101°) and 1 Pd at 2.31 Å", "F2": "1 Al at 1.83 Å, 1 Ni at 2.03 Å (Al–F–Ni 99°) and 1 Pd at 2.28 Å", "F3": "1 Al at 1.79 Å, 1 Ni at 1.98 Å (Al–F–Ni 102°) and 1 Pd at 2.82 Å"}, "shortest_distances_of_other_pairs_Å": {"Ni–Al": 2.94, "Ni–Pd": 3.64, "Pd–Al": 3.65}, "lowest_mixture_of_other_formulas": [{"formula": "AlF3", "space_group": "R-3c", "share_of_atoms": 0.444, "formation_energy_eV_per_atom": -3.886, "structure_is_from": "the Materials Project"}, {"formula": "NiF2", "space_group": "P4_2/mnm", "share_of_atoms": 0.333, "formation_energy_eV_per_atom": -2.309, "structure_is_from": "the Materials Project"}, {"formula": "PdF2", "space_group": "Pa-3", "share_of_atoms": 0.167, "formation_energy_eV_per_atom": -1.426, "structure_is_from": "the Materials Project"}, {"formula": "Pd", "share_of_atoms": 0.056}], "energy_above_that_mixture_meV_per_atom": 158}, "notes_on_the_results": {"notes": ["The crystal's relaxation began in space group P-31c with 18 atoms in the primitive cell, and didn't keep that symmetry.", "Through its 6 F, Ni shares edges with 3 Al, and corners with 6 Pd. Through its 6 F, Pd shares corners with 6 Ni and 6 Al. Through its 6 F, Al shares edges with 3 Ni, and corners with 6 Pd.", "The formation energy is relative to Ni's fitted energy, fcc Pd (ferromagnetic in r²SCAN, unlike the real metal; the moments lower that metal by about 10 meV per Pd atom), fcc Al and F₂'s fitted energy.", "The PdF₂ in the mixture lies 2 meV per atom below its usual form, which is in space group P4_2/mnm (COD 2310524).", "The magnetic order is undecided, since the lowest states are too close to rank with confidence.", "Occupations of the d shells' natural orbitals, out of 1 for each spin, with U = 2.4 eV on Ni: Ni, majority 1.00 × 5 and minority 1.00 × 3, 0.11, 0.10.", "The crystal has moments on Pd, which has no U, and in our tests on such compounds the gap in r²SCAN+U was typically a third of HSE06's."]}, "run_times": {"relaxation_and_ground_state": ["The learned potential PET-OMat, first guess at the structure, which DFT may not use (18 atoms): 8 s on 4 vCPUs (AMD EPYC).", "r²SCAN+U single point, 7 runs (18 atoms): from 10 s (108 k-points, light settings) to 20 s (108 k-points, spin-polarised, light settings) on 4 vCPUs (AMD EPYC), summing to 1.7 min.", "r²SCAN+U single point, 21 runs (spin-polarised): from 6 s (18 atoms, 108 k-points, light settings) to 91 s (36 atoms, 128 k-points) on 16 vCPUs (AMD EPYC), summing to 10 min.", "r²SCAN+U search for the lowest filling of the orbitals (18 atoms, 12 k-points, spin-polarised, light settings): 41 s on 4 vCPUs (AMD EPYC).", "r²SCAN+U relaxation, 6 runs (spin-polarised): from 18 s (36 atoms, 24 k-points, 5 steps) to 3.2 min (36 atoms, 54 k-points, 14 steps) on 16 vCPUs (AMD EPYC), summing to 6.9 min.", "r²SCAN+U single point with band energies, 2 runs (36 atoms, 128 k-points, spin-polarised): 35 s (bands at 21 k-points) and 43 s (bands at 74 k-points) on 16 vCPUs (AMD EPYC).", "Together these used 5.0 vCPU-hours."]}}